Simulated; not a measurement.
{"formula": "CuSbSe2", "space_group": "Pnma", "property": "dielectric response", "method": {"name": "r²SCAN perturbation theory for the field, and r²SCAN+rVV10 finite displacements for the vibrations, at 0 K", "program": "dft", "known_error": "In our tests against measurements, in r²SCAN, electronic permittivities over 5, in transition metals' compounds, were typically 16% too high (12 crystals), and static ones from 20 to 40 were 16% off (20, mostly measured at room temperature)."}, "notes": ["In our tests on crystals that have gaps under 1.5 eV and no Pb or Bi, the electronic permittivity was up to 40% off.", "Our six compounds of Cu had electronic permittivities 15 to 38% too high.", "The indices and the reflectance, at normal incidence, hold well below the gap and above the vibrations, and the polarisability is by Clausius and Mossotti's relation. A single permittivity is a mean over directions, and the single index and the reflectance follow from the mean electronic permittivity. The principal indices are listed lowest first, and the birefringence is their spread.", "Tensors have x along a and y in the plane of a and b, and a Born tensor is that of the atom at its site's listed position, with a row for each direction of the field. An element's sites are numbered in the structure's order.", "The listed frequencies are harmonic, at Γ and transverse, with each degenerate set given once. Stability away from Γ wasn't calculated.", "The values leave out spin–orbit coupling.", "The remaining notes are on the crystal's structure and ground state.", "r²SCAN+rVV10 puts Cu's and Ag's filled d levels too high, so such a compound's gap is typically 0.6 to 1.1 eV too narrow, and can close."], "caution": "Some of these results are doubtful; see the notes after them.", "structure": {"cell": {"a": 6.347, "b": 3.969, "c": 14.923}, "sites": [["Cu", "4c", 0.2462, 0.25, 0.1716], ["Sb", "4c", 0.2749, 0.25, 0.9404], ["Se", "4c", 0.1213, 0.25, 0.3236], ["Se", "4c", 0.3756, 0.25, 0.5972]], "relaxed_in": "r²SCAN+rVV10", "starting_structure": "a calculated one from the Materials Project"}, "values": {"static_permittivity": 30.5, "electronic_permittivity": 15.5, "ionic_permittivity": 15.0, "refractive_index": 3.94, "principal_refractive_indices": [3.714, 3.907, 4.193], "birefringence": 0.479, "reflectance_below_the_gap": 0.354, "electronic_polarisability_Å3_per_formula_unit": 18.6, "static_permittivity_tensor": [[16.0, 0, 0], [0, 54.8, 0], [0, 0, 20.8]], "electronic_permittivity_tensor": [[13.8, 0, 0], [0, 17.6, 0], [0, 0, 15.3]], "born_charges_e": [{"site": "Cu", "mean": 0.91, "tensor": [[0.74, 0, -0.17], [0, 1.03, 0], [0.37, 0, 0.95]]}, {"site": "Sb", "mean": 3.53, "tensor": [[2.6, 0, -0.72], [0, 5.52, 0], [-1.53, 0, 2.45]]}, {"site": "Se1", "mean": -2.01, "tensor": [[-1.08, 0, -0.26], [0, -3.84, 0], [-0.46, 0, -1.1]]}, {"site": "Se2", "mean": -2.43, "tensor": [[-2.26, 0, -0.06], [0, -2.71, 0], [-0.7, 0, -2.31]]}], "infrared_active_frequencies_cm-1": [36, 48, 71, 88, 107, 110, 117, 141, 142, 146, 186, 187, 194, 206, 210, 217, 224], "permittivity_that_each_adds": [0.0, 8.7, 0.02, 0.01, 0.02, 1.22, 0.26, 3.52, 0.12, 0.08, 0.17, 0.31, 0.05, 0.16, 0.29, 0.03, 0.0], "other_optical_frequencies_cm-1": [23, 28, 32, 40, 52, 53, 53, 58, 59, 63, 88, 104, 104, 123, 139, 140, 141, 150, 151, 185, 187, 195, 195, 197, 206, 212, 213, 217], "highest_polar_longitudinal_frequency_cm-1": 225}, "measured": ["Measured on CuSbSe2 (Pnma): highest zone-centre phonon 223.1 cm⁻¹ (film, far-infrared FTIR)."], "ground_state": {"method": "r²SCAN+rVV10", "program": "dft", "energy_above_hull_meV_per_atom": 0, "magnetic_order": "none"}, "notes_on_the_results": {"notes": ["Light that passes straight through the layers has indices of 3.714 and 4.193, which differ by 0.479. The least direct gap is only 0.80 eV in r²SCAN+rVV10, whose gaps are usually too narrow, so the electronic permittivity and the figures that grow with it may be too large. In our tests r²SCAN's ε∞ was 7% above measurement in GaAs, but 29% in Cu₂O, whose band edge has d states.", "For a field straight across the layers the static permittivity is 20.8. Of the 15.0 that the ions add to the mean permittivity, 8.70 comes from the vibration at 48 cm⁻¹ (kinetic energy 43% Sb, 30% Cu and 27% Se), 3.52 from that at 141 cm⁻¹ (70% Se and 21% Sb) and 1.22 from that at 110 cm⁻¹ (77% Se and 17% Cu). The polar vibrations' mean frequency, weighted by what each adds and taken over inverse squares, is 60 cm⁻¹.", "The lowest optical vibration's kinetic energy is 65% Sb and 30% Se, and the highest one's 69% Se and 24% Sb.", "The structure's symmetry forbids piezoelectricity."]}, "run_times": {"this_property": ["r²SCAN+rVV10 finite-difference Γ-point phonons with their ground state (16 atoms, 72 k-points): 3.0 min on 16 vCPUs (AMD EPYC).", "r²SCAN DFPT permittivity and Born charges with their ground state (16 atoms, 72 k-points, 200-point k-mesh for the density and further k-points of its own for the field's response): 4.7 min on 16 vCPUs (AMD EPYC).", "Together these used 2.1 vCPU-hours."]}}